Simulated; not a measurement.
{"series": "O between two crystals of RuAl(110)", "what_changes": "its amount", "about": "These values are gathered from the members' own records, and the series may have further members that aren't given here. A pair of members is compared in the methods that have both. The methods disagree on it if two put it in opposite orders, each by more than any stated margin, and it's otherwise too close to tell if one is within that margin. Signs are counted likewise. A percentage is null where the mean size is within the margin. Agreement between methods doesn't show that they're right.", "quantities": [{"quantity": "the specific resistance at 300 K, in fΩ m²", "methods_and_checks": ["Landauer transmission at zero bias between perfect leads, by plane-wave DFT, with every method on one structure. The value is 1/G − (1/G₁ + 1/G₂)/2, where G₁ and G₂ are the ballistic conductances of the two leads alone. A join with foreign atoms is in the lowest form that was found with the conductors' faces free to rearrange, and not as a process would leave it. Leads of one conductor are aligned or twinned, so their clean join has no ordinary grain boundary and little or no resistance, whereas two conductors' has its own. Its values can differ twofold between nearly tied forms, or between repeats. This method missed its lab check. On sharp joins of 27 pairs of elemental metals, the main method differed from the resistances measured in cold, mostly sputtered multilayers by a factor of 1.8 on average, with 16 too high, and several off by over threefold. A magnet counted by a quarter of the sum of its two spins' resistances. Without the 4 pairs that mix most in those samples the mean factor was 1.6. Where two pairs' measurements differ by over 75%, it ordered them rightly 83% of the time. Through a layer of h-BN it was many orders of magnitude under the one measurement, whose transferred sheet may not have been in clean contact. We found no usable measurement for a conducting liner, a residue or a compound's join."], "members": [{"member": "about 3 O atoms per nm²", "note": "It has 3.2 per nm². From the bottom up, the repeat's layers of atoms around the O are 5 Al + 5 Ru / 5 Al + 5 Ru / 1 O / 5 Al + 5 Ru / 1 O / 5 Al + 5 Ru / 5 Al + 5 Ru, with 2.1, 1.1, 1.1, 1.1, 1.1 and 2.1 Å between their mean heights. The plane there that the fewest bonds between the leads' atoms cross has 91% as many as in the lower crystal, counting a bond as fading from 2.66 to 2.97 Å. Other forms, in r²SCAN: 0.503 (0.07 J/m² higher, and with moments of up to 0.2 μB) and 0.585 (0.08 J/m² higher).", "r²SCAN": 0.578, "PBEsol": 0.532, "LAK": 0.614}, {"member": "about 7.5 O atoms per nm²", "note": "It has 7.9 per nm². From the bottom up, the repeat's layers of atoms around the O are 5 Al + 5 Ru / 4 Al + 4 Ru / 4 O + 1 Al / 4 Ru + 3 Al / 1 O / 5 Al + 5 Ru / 5 Al + 5 Ru, with 2.1, 1.2, 1.0, 1.1, 1.1 and 2.1 Å between their mean heights. The plane there that the fewest bonds between the leads' atoms cross has 57% as many as in the lower crystal, counting a bond as fading from 2.66 to 2.97 Å. r²SCAN's resistance is with spin, and with moments of up to 0.7 μB at or near the join. Without spin the same structure has 2.02 fΩ m² (2% less). PBEsol and LDA lost those moments, which may be an artefact of r²SCAN, so the value without spin is the one to compare across methods. In PBEsol and LDA: some or all of the moments that the run started with faded. The largest moment between the leads is 0.7 μB in r²SCAN, 0.0 μB in PBEsol and 0.0 μB in LDA. Other forms, in r²SCAN: 2.11 (0.08 J/m² higher, and with no moments) and 2.26 (0.10 J/m² higher, and with no moments).", "r²SCAN": 2.06, "PBEsol": 1.88, "LDA": 1.87}, {"member": "about 15 O atoms per nm²", "note": "It has 14.3 per nm². From the bottom up, the repeat's layers of atoms around the O are 8 Ru + 2 Al / 5 Al / 9 O / 5 Al / 7 Ru + 3 Al, with 2.2, 0.9, 1.0 and 2.1 Å between their mean heights. The plane there that the fewest bonds between the leads' atoms cross has 11% as many as in the lower crystal, counting a bond as fading from 2.66 to 2.97 Å. r²SCAN's resistance is with spin, and with moments of up to 0.7 μB at or near the join. Without spin the same structure has 7.28 fΩ m² (within 1%). PBEsol and LDA lost those moments, which may be an artefact of r²SCAN, so the value without spin is the one to compare across methods. In PBEsol and LDA: some or all of the moments that the run started with faded. The largest moment between the leads is 0.7 μB in r²SCAN, 0.0 μB in PBEsol and 0.0 μB in LDA. Other forms, in r²SCAN: 6.85 (0.01 J/m² higher).", "r²SCAN": 7.3, "PBEsol": 5.99, "LDA": 6.06}, {"member": "about 28 O atoms per nm²", "note": "It has 28.6 per nm². From the bottom up, the repeat's layers of atoms around the O are 9 Ru / 1 Ru / 6 Al / 9 O / 6 Al / 9 O (over 0.6 Å) / 6 Al / 9 Ru + 1 Al, with 0.6, 1.6, 1.1, 1.1, 1.1, 1.1 and 2.1 Å between their mean heights. The plane there that the fewest bonds between the leads' atoms cross has 4% as many as in the lower crystal, counting a bond as fading from 2.66 to 2.97 Å. r²SCAN's resistance is with spin, and with moments of up to 0.6 μB at or near the join. Without spin the same structure has 270 fΩ m² (9% less). PBEsol and LDA lost those moments, which may be an artefact of r²SCAN, so the value without spin is the one to compare across methods. In r²SCAN, PBEsol and LDA: under 1% of the channels pass, so this is tunnelling, for which the method gives only trends and orders of magnitude. In PBEsol and LDA: some or all of the moments that the run started with faded. The largest moment between the leads is 0.6 μB in r²SCAN, 0.0 μB in PBEsol and 0.0 μB in LDA. Other forms, in r²SCAN: 270 (0.01 J/m² higher) and 130 (0.02 J/m² higher).", "r²SCAN": 296.0, "PBEsol": 180.0, "LDA": 178.0}], "agreement": {"margin": 0.02, "all methods": {"on_each_member's_sign": {"agree": 4, "disagree": 0}, "on_each_pair's_order": {"agree": 6, "disagree": 0}}, "PBEsol against r²SCAN": {"on_each_member's_sign": {"agree": 4, "disagree": 0}, "on_each_pair's_order": {"agree": 6, "disagree": 0}, "mean_difference": -29.4, "mean_absolute_difference_as_percent_of_the_mean_size": 38.4, "mean_absolute_difference_in_changes_between_members_as_percent_of_their_mean_size": 39.1}, "LDA against r²SCAN": {"on_each_member's_sign": {"agree": 3, "disagree": 0}, "on_each_pair's_order": {"agree": 3, "disagree": 0}, "mean_difference": -39.8, "mean_absolute_difference_as_percent_of_the_mean_size": 39.1, "mean_absolute_difference_in_changes_between_members_as_percent_of_their_mean_size": 40.1}}}, {"quantity": "the least work of separation that was found, with the foreign atoms free to take either face, in J/m²", "methods_and_checks": ["Plane-wave DFT, at 0 K, with the other methods as single points. A join with foreign atoms is in the lowest form that was found with the conductors' faces free to rearrange, and not as a process would leave it. Leads of one conductor are aligned or twinned, so their clean join has no ordinary grain boundary and little or no resistance, whereas two conductors' has its own. Its values can differ twofold between nearly tied forms, or between repeats. The work of separation is the least that was found for a cut at the join, with the foreign atoms free to take any place on either face, so a fast crack may need more. The leads' atoms only relax after each such move, though that can rebuild a face. None comes from or goes to the bulk on parting, so the faces keep any vacancies of the join. Works of adhesion missed our lab check, on 12 similar pairs, nearly all with Cu. Clean cells at 0 K differed from the measurements, most of which were made hot, by 99% of their size on average (10 too high)."], "members": [{"member": "about 3 O atoms per nm²", "note": "It has 3.2 per nm². From the bottom up, the repeat's layers of atoms around the O are 5 Al + 5 Ru / 5 Al + 5 Ru / 1 O / 5 Al + 5 Ru / 1 O / 5 Al + 5 Ru / 5 Al + 5 Ru, with 2.1, 1.1, 1.1, 1.1, 1.1 and 2.1 Å between their mean heights. The plane there that the fewest bonds between the leads' atoms cross has 91% as many as in the lower crystal, counting a bond as fading from 2.66 to 2.97 Å.", "r²SCAN": 3.74, "PBEsol": 3.9, "RPBE": 2.95}, {"member": "about 7.5 O atoms per nm²", "note": "It has 7.9 per nm². From the bottom up, the repeat's layers of atoms around the O are 5 Al + 5 Ru / 4 Al + 4 Ru / 4 O + 1 Al / 4 Ru + 3 Al / 1 O / 5 Al + 5 Ru / 5 Al + 5 Ru, with 2.1, 1.2, 1.0, 1.1, 1.1 and 2.1 Å between their mean heights. The plane there that the fewest bonds between the leads' atoms cross has 57% as many as in the lower crystal, counting a bond as fading from 2.66 to 2.97 Å. On parting, 1 Al of the leads moved by over 1 Å (up to 1.1), and the work includes whatever that rebuilding gains.", "r²SCAN": 3.33, "PBEsol": 3.44, "RPBE": 2.62}, {"member": "about 15 O atoms per nm²", "note": "It has 14.3 per nm². From the bottom up, the repeat's layers of atoms around the O are 8 Ru + 2 Al / 5 Al / 9 O / 5 Al / 7 Ru + 3 Al, with 2.2, 0.9, 1.0 and 2.1 Å between their mean heights. The plane there that the fewest bonds between the leads' atoms cross has 11% as many as in the lower crystal, counting a bond as fading from 2.66 to 2.97 Å. On parting, 6 Al of the leads moved by over 1 Å (up to 2.3), and the work includes whatever that rebuilding gains.", "r²SCAN": 1.73, "PBEsol": 1.79, "RPBE": 1.18}, {"member": "about 28 O atoms per nm²", "note": "It has 28.6 per nm². From the bottom up, the repeat's layers of atoms around the O are 9 Ru / 1 Ru / 6 Al / 9 O / 6 Al / 9 O (over 0.6 Å) / 6 Al / 9 Ru + 1 Al, with 0.6, 1.6, 1.1, 1.1, 1.1, 1.1 and 2.1 Å between their mean heights. The plane there that the fewest bonds between the leads' atoms cross has 4% as many as in the lower crystal, counting a bond as fading from 2.66 to 2.97 Å. On parting, 13 Al of the leads moved by over 1 Å (up to 3.2), and the work includes whatever that rebuilding gains.", "r²SCAN": 2.25, "PBEsol": 2.48, "RPBE": 1.64}], "agreement": {"margin": 0.05, "all methods": {"on_each_member's_sign": {"agree": 4, "disagree": 0}, "on_each_pair's_order": {"agree": 6, "disagree": 0}}, "PBEsol against r²SCAN": {"on_each_member's_sign": {"agree": 4, "disagree": 0}, "on_each_pair's_order": {"agree": 6, "disagree": 0}, "mean_difference": 0.14, "mean_absolute_difference_as_percent_of_the_mean_size": 5.1, "mean_absolute_difference_in_changes_between_members_as_percent_of_their_mean_size": 7.9}, "RPBE against r²SCAN": {"on_each_member's_sign": {"agree": 4, "disagree": 0}, "on_each_pair's_order": {"agree": 6, "disagree": 0}, "mean_difference": -0.665, "mean_absolute_difference_as_percent_of_the_mean_size": 24.1, "mean_absolute_difference_in_changes_between_members_as_percent_of_their_mean_size": 11.5}}}]}